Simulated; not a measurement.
{"formula": "CrAl3", "space_group": "Pmmn", "property": "magnetic ground state among collinear orders", "method": {"name": "r²SCAN", "program": "dft", "known_error": "On metals of V to Ni other than oxides and halides in our tests, it told rightly whether a magnet has a net moment or is an antiferromagnet in 82 of 96, made strong magnets' net moments 14% too large on average, and gave moments to 13 of 22 that have no magnetic order. Its competing phases and elements may have used any of our builds. Put on one zero, their energies agreed within 0.13 meV per atom in nine of ten, but about one magnetic run in fifty ended in another state."}, "notes": ["The moments are spins alone, and a site's is that within a sphere whose radius is about 0.4 of its atom's shortest bond.", "A label such as Cr1 counts that element's sites, in the structure's order.", "r²SCAN puts the magnetic metals Cr, Fe and Co too low in energy beside many of their compounds, so one that has been made can seem unstable, most of all where that element is among its competing phases.", "Plain r²SCAN's moments in the antiferromagnetic metals that we tested were about right where the measured ones are large, but 1 to 2 μB too high where those are about 2 μB or less. Plain r²SCAN also gives moments, small or large, to many metals that have no magnetic order."], "caution": "Some of these results are doubtful; see the notes after them.", "structure": {"origin_choice": 2, "cell": {"a": 5.4, "b": 13.474, "c": 4.854}, "sites": [["Cr", "2a", 0.25, 0.25, 0.0376], ["Cr", "4e", 0.25, 0.5819, 0.6529], ["Al", "2b", 0.25, 0.75, 0.9617], ["Al", "4e", 0.25, 0.0837, 0.3436], ["Al", "4f", 0.0027, 0.25, 0.5292], ["Al", "8g", 0.0006, 0.5841, 0.1542]], "relaxed_in": "r²SCAN", "starting_structure": "a calculated one from the Alexandria database"}, "values": {"magnetic_order": "antiferromagnetic", "kind_of_order_is_decided_in_this_method": true, "net_moment_μB_per_formula_unit": 0.0, "site_moments_μB": {"Cr1": [2.73, -2.73], "Cr2": [2.8, -2.8], "Al1": [0.08, -0.08], "Al2": [0.09, -0.09]}, "list_of_orders": [{"order": "the ground state's order (spins opposed in none of the Cr2–Cr2 pairs at 3.77 Å, none at 4.52 Å and all of the Cr1–Cr2 pairs at 4.83 Å)", "energy_meV_per_magnetic_atom": -180}, {"order": "spins opposed in all of the Cr2–Cr2 pairs at 3.77 Å, none at 4.52 Å and none of the Cr1–Cr2 pairs at 4.83 Å", "energy_meV_per_magnetic_atom": -35}, {"order": "spins opposed in all of the Cr2–Cr2 pairs at 3.77 Å, none at 4.52 Å and all of the Cr1–Cr2 pairs at 4.83 Å", "energy_meV_per_magnetic_atom": -17.2}, {"order": "parallel spins", "energy_meV_per_magnetic_atom": 0}]}, "ground_state": {"method": "r²SCAN", "program": "dft", "energy_above_hull_meV_per_atom": 22}, "notes_on_the_results": {"notes": ["By their coarse meshes of k-points, the list's energies can be several meV off.", "The crystal lies 22 meV per atom above another structure of this formula, one from the Materials Project in space group I4/mmm.", "Spins are parallel out to 4.53 Å, and opposed in all of the Cr1–Cr2 pairs at 4.85 Å and in all of the Cr2–Cr2 pairs at 4.85 Å.", "This is the lowest state found from 27 collinear starts. The list's distances and energies, per Cr, are from rougher runs with fewer k-points, on the structure relaxed from parallel spins. With the two compared states relaxed and with the full k-points, this state lies 181 meV per Cr below parallel spins. The list leaves out further states, from −14.1 up."]}}